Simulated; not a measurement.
{"formula": "BaSrCaWO6", "space_group": "Cm", "property": "orbital make-up of the electronic states", "method": {"name": "r²SCAN, with Löwdin's projections of the states", "program": "our DFT code", "known_error": "In our tests on 61 crystals, our DFT code and VASP agreed within 0.05 eV on a centre and 1 point on a share nine times in ten, but another choice of orbitals often changes a share by 10 to 60% of itself, and typically moves a centre by 0.1 eV, or by 0.3 for an early metal's d and 0.7 for a metal's p."}, "notes": ["Our DFT code projects the states on free atoms' orbitals, made orthogonal by Löwdin's method, and our own script averages over energy, so counts and shares are approximate.", "A shell's centre is the mean energy of the middle 80% of its filled states, over all its element's atoms, and its marks are the means around their 10% and 90% points. Its count includes its share of the bonds, so a formally empty shell has one too.", "What a shell has below the lowest energy that is counted, as in the 2s bands of N, O and F, is left out, so its count can be short.", "Energies are from the valence-band top, and states are counted down to −12 eV, or −17 for Ba 5p. A shell may have gaps between its marks, so its centre is a mean and needn't be a level. Weight in a distant band can pull a mark far out, and the centre too.", "The shares of the highest filled and the lowest empty state are means over any states that are degenerate with them. Those within 0.3 eV can differ, since a flatter band nearby can outweigh that state.", "The rest of the states lies in shells that aren't named, such as most elements' outer s, or in no orbital, as between the atoms. Most metals' empty p shells aren't projected on, so their neighbours' counts and shares take in part of that weight.", "The empty d shells of Ba, Sr and Ca are projected on for the shares, and not for the counts.", "The d shells of Ba, Sr and Ca are wide enough to take in part of the neighbours' states, so their weight in the filled states can be too high.", "These states are calculated without spin–orbit coupling, which would split Ba 5p and W 5d.", "The remaining notes are on the crystal's structure and ground state.", "In a wide-gap oxide of Ti, V, Nb, Ta, Mo or W, the gap in r²SCAN is typically 0 to 15% below the measured edge of absorption, by our tests."], "structure": {"cell": {"a": 10.121, "b": 5.87, "c": 5.92, "beta": 125.15}, "sites": [["Ba", "2a", 0, 0, 0], ["Sr", "2a", 0.4975, 0, 0.4826], ["Ca", "2a", 0.2501, 0, 0.747], ["W", "2a", 0.7487, 0, 0.2472], ["O", "2a", 0.5236, 0, 0.9388], ["O", "2a", 0.976, 0, 0.5315], ["O", "4b", 0.2093, 0.2769, 0.4419], ["O", "4b", 0.2861, 0.2605, 0.0681]], "relaxed_in": "r²SCAN", "starting_structure": "a calculated one from the Materials Project"}, "values": {"filled_shells": {"Ba 5p": {"electrons_per_atom": 5.9, "centre_eV": -10.35, "lower_mark_eV": -10.5, "upper_mark_eV": -9.3}, "W 5d": {"electrons_per_atom": 3.0, "centre_eV": -3.8, "lower_mark_eV": -4.2, "upper_mark_eV": -3.5}, "O 2p": {"electrons_per_atom": 5.1, "centre_eV": -1.75, "lower_mark_eV": -3.9, "upper_mark_eV": -0.3}}, "shares_within_0.3_eV_of_the_valence_band_top_percent": {"O 2p": 95, "Ba 5d": 1, "Sr 4d": 1, "Ca 3d": 1, "the rest": 2}, "shares_within_0.3_eV_of_the_conduction_band_bottom_percent": {"W 5d": 61, "O 2p": 17, "Ca 3d": 9, "Ba 5d": 5, "Sr 4d": 4, "the rest": 4}, "shares_of_the_highest_filled_state_percent": {"O 2p": 96, "Ba 5d": 2, "Sr 4d": 2, "the rest": 1}, "shares_of_the_lowest_empty_state_percent": {"W 5d": 63, "O 2p": 12, "Ca 3d": 11, "Ba 5d": 5, "Sr 4d": 5, "the rest": 4}}, "ground_state": {"method": "r²SCAN", "program": "our DFT code", "energy_above_hull_meV_per_atom": 14, "magnetic_order": "none"}, "notes_on_the_results": {"notes": ["The highest energy at which Ba 5p holds most of the states is −10.09 eV, and the next band begins 5.55 eV above that."]}, "run_times": {"this_property": ["Our DFT code, r²SCAN single point with density of states, 2 runs (10 atoms, 6×6×6 k-mesh, 13×13×13 k-mesh for the density of states): 43 to 65 s each on 16 vCPUs (AMD EPYC).", "Of these, the runs added for the analysis of the shells (methods run: r²SCAN) used 17 vCPU-minutes.", "Of these, the runs added for the analysis of the band edges (methods run: r²SCAN) used 11 vCPU-minutes.", "A calculation may also rest on runs that weren't added for it."]}}